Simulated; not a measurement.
{"formula": "La2ZnGa7", "space_group": "P-4m2", "property": "relaxed structure and formation energy", "method": {"name": "r²SCAN", "program": "dft", "known_error": "On alloys and other crystals with few anions or none in our tests, it missed measured formation enthalpies by 0.05 eV per atom and volumes by 1.5% on average. Its competing phases and elements may have used one too. Put on one zero, their energies agreed within 0.13 meV per atom in nine of ten, but about one magnetic run in fifty ended in another state."}, "notes": ["A learned potential took the relaxation's first steps, and DFT finished it. No distortion of lower symmetry was looked for, except any that an order of spins or orbitals brings, so the crystal may be unstable against one.", "The hull is built from a list of measured and predicted phases of these elements, in the same method. Most of those were relaxed by a learned potential and then loosely by DFT, which in a few left the potential's cell as it was.", "The states at the Fermi level are averaged over about 0.1 eV.", "A label such as Ga1 counts that element's sites, in the structure's order.", "The formation energy is relative to double hcp La, hcp Zn and α-Ga.", "Our list of phases has no other structure of this formula, so none was compared."], "structure": {"cell": {"a": 4.412, "c": 10.328}, "sites": [["La", "2g", 0, 0.5, 0.248], ["Zn", "1a", 0, 0, 0], ["Ga", "1b", 0.5, 0.5, 0], ["Ga", "1c", 0.5, 0.5, 0.5], ["Ga", "1d", 0, 0, 0.5], ["Ga", "2g", 0, 0.5, 0.6315], ["Ga", "2g", 0, 0.5, 0.8708]], "relaxed_in": "r²SCAN", "before_relaxation": {"source": "a calculated one from the Alexandria database", "space_group": "P-4m2", "cell": {"a": 4.429, "c": 10.483}, "sites": [["La", "2g", 0, 0.5, 0.2498], ["Zn", "1a", 0, 0, 0], ["Ga", "1b", 0.5, 0.5, 0], ["Ga", "1c", 0.5, 0.5, 0.5], ["Ga", "1d", 0, 0, 0.5], ["Ga", "2g", 0, 0.5, 0.6319], ["Ga", "2g", 0, 0.5, 0.87]]}}, "values": {"formation_energy_eV_per_atom": -0.574, "energy_above_hull_meV_per_atom": 0, "cohesive_energy_eV_per_atom": 3.49, "band_gap_eV": 0.0, "states_at_fermi_level_per_eV_per_atom": 0.27, "unenhanced_sommerfeld_coefficient_mJ_per_K2_per_mol_of_atoms": 0.63, "density_g_per_cm3": 6.87, "volume_Å3_per_atom": 20.11, "magnetic_order": "none", "dimensions_of_bonding": 3, "is_polar": false, "nearest_neighbours_Å": {"Ga–Ga": 2.47, "Zn–Ga": 2.58, "La–Ga": 3.35}, "neighbours": {"La": "14 Ga at 3.35 to 3.41 Å and 2 Zn at 3.38 Å", "Zn": "8 Ga (4 at 2.58 and 4 at 3.12 Å) and 4 La at 3.38 Å [distorted cuboctahedron]", "Ga1": "4 Ga at 2.58 Å, 4 Zn at 3.12 Å and 4 La at 3.38 Å [distorted cuboctahedron]", "Ga2 and Ga3": "8 Ga (4 at 2.59 and 4 at 3.12 Å) and 4 La at 3.41 Å [distorted cuboctahedron]", "Ga4": "5 Ga (1 at 2.47 and 4 at 2.59 Å) and 4 La at 3.36 Å", "Ga5": "3 Ga (1 at 2.47 and 2 at 2.58 Å), 2 Zn at 2.58 Å and 4 La at 3.35 Å"}, "lowest_mixture_of_other_formulas": [{"formula": "LaZnGa3", "space_group": "I4mm", "share_of_atoms": 0.5, "formation_energy_eV_per_atom": -0.589, "structure_is_from": "Alexandria"}, {"formula": "LaGa3", "space_group": "C2/m", "share_of_atoms": 0.267, "formation_energy_eV_per_atom": -0.682, "structure_is_by_analogy": true}, {"formula": "LaGa6", "space_group": "C2/m", "share_of_atoms": 0.233, "formation_energy_eV_per_atom": -0.419, "structure_is_from": "our own calculations"}], "energy_above_that_mixture_meV_per_atom": 0}, "notes_on_the_results": {"notes": ["The relaxed crystal is itself among the listed phases, one from Alexandria.", "No lower state came from starting with parallel or opposed spins."]}, "run_times": {"relaxation_and_ground_state": ["The learned potential PET-MAD, first guess at the structure, which DFT may not use (10 atoms): 12 s on 4 vCPUs (AMD EPYC).", "r²SCAN single point, 8 runs (10 atoms): from 15 s (192 k-points, light settings) to 32 s (192 k-points, spin-polarised, light settings) on 4 vCPUs (AMD EPYC), summing to 3.2 min.", "r²SCAN single point, 4 runs (20 atoms, spin-polarised, light settings): from 13 s (98 k-points) to 23 s (96 k-points) on 16 vCPUs, summing to 70 s.", "r²SCAN relaxation, 2 runs (10 atoms): 15 s (432 k-points, 4 steps) and 16 s (196 k-points, 6 steps) on 16 vCPUs (AMD EPYC).", "r²SCAN single point with band energies (10 atoms, 256 k-points, bands at 115 k-points): 17 s on 16 vCPUs (AMD EPYC).", "Together these used 45 vCPU-minutes."]}}